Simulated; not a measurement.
{"material": "amorphous Al₁O₁.₀₉N₀.₂₇ on Si₃Ge", "family": "amorphous insulators on silicon, germanium and other cubic channels", "design": {"channel": "Si3Ge", "host": "Al", "guest": null, "share": 0.3, "nitrogen": 0.2}, "what": "band alignment of amorphous Al₁O₁.₀₉N₀.₂₇ and Si₃Ge(001), as the mean of 10 stacks", "method": "A stack is periodic, with two abrupt interfaces on Si₃Ge(001), and has no native oxide, interlayer or hydrogen. No fixed charge is added. The insulator has just enough extra anions to take the electrons of the faces' cut bonds. The channel is an unstrained, ordered cell of eight atoms, and not a random alloy. The insulator was melted and quenched between the faces by the learned potential PET-MAD, with every mass set to 25 u, under restraints that keep the channel whole, its back bonds free of anions, the anions apart and the film unpolarised. Then r²SCAN relaxed it for up to about eight steps at one k-point, with the channel's inner planes held, and lined up the two sides by the potentials at their atoms. The insulator's edges are medians over 6 cells of the glass alone, which PET-MAD quenched and r²SCAN relaxed. They are from PBE0 with 1/ε∞ of exact exchange, in one snapshot of PET-MAD's zero-point and 300 K vibrations. The channel's edges are HSE06's at r²SCAN's lattice, with the valence edge raised as spin–orbit coupling raises r²SCAN's. The code is our DFT code, but for the channel's lattice and spin–orbit shift and the glass's ε∞, which are VASP's. VASP is version 6.6.1, in our patched build r9 for the channel, and our patched build r10 for the permittivity. Stacks and cells of the glass are tested by their structures, with limits of our own, and those that fail are left out of the means. A stack fails if no chain of bonds leads through its insulator, if it holds a molecule of N₂, or if it partly crystallised. A cell of the glass fails for either of the last two reasons, and also counts as partly crystallised if neighbouring cations' bond-order vectors q₆ overlap by over 0.5 on average. One with a bond between two anions is also run in r²SCAN on 2×2×2 k-points, and fails unless it has a gap of at least 0.5 eV there. Any that fail several tests are counted under only one. The method's own check against measurements was made without these tests. PET-MAD gives forces in two ways, as the gradient of its energy and by a quicker direct prediction, which needn't agree with it. The glass alone was quenched with the gradient. The stacks, and the glasses in the method's own check against measurements, were quenched with the direct forces. On average, the middles of the stacks' films are 95% as dense as the glass. In 2 of the 10 stacks that count, the potential bends inside the channel as if that had lost electrons to the film. The optical permittivity is from r²SCAN in VASP.", "check_against_measurements": {"summary": "This method failed its check, against internal photoemission from one group on 12 channels and photoemission from seven groups on silicon. Between channels, a change in the insulator's conduction edge over the channel's valence edge was 0.68 eV off (root mean square), where 0.5 was allowed and predicting no change gives 0.70. A change of insulator was 0.69 eV off for electrons, against 0.64, and 0.87 for holes, against 0.92. Without silica, both were about twice as far off as predicting no change. Against internal photoemission, the conduction edges of insulators other than silica lay 0.5 eV too low on silicon, on average, and 0.5 eV too high on germanium. Barriers for holes were 0.7 eV too high on average, and Al₂O₃'s and HfO₂'s on silicon 0.9 to 2.3 eV too high. Nine of the alloy channels weren't compared, SiGe among them. The channel's gap, which the barrier for electrons subtracts, is unchecked, as are the density, the permittivity and the bonds.", "properties": {}}, "caveats": ["The potential feels no long-range field, and it sets where the ions near the interface end up, and so the interface's dipole. Melting eight pairs again in r²SCAN moved their mean barriers by up to 0.7 eV, and the standard errors leave that out.", "A stack has a gap if r²SCAN gives it over 0.3 eV at its one k-point. The others are averaged in, and the mean is unsound if they are the majority.", "By our own rule, a cell is partly crystallised if its cations' strongest Bragg peak is over half a perfect crystal's. Glassy ones have 0.15 to 0.4 of it, and some lie between.", "The hybrid's gaps of these glasses can miss those of real films by about 2 eV either way. Silica's is 9.9 eV against a measured 8.9 (Afanas'ev and Stesmans, 2000)."], "against_photoemission": "This very pair wasn't compared. In the check's Al₂O₃ on Si, the insulator's conduction edge over the channel's valence edge is 1.37 eV below the median of 4 series of measurements (whose values span 0.6 eV), and the barrier for holes is 1.87 eV above the median of 6 series of measurements (whose values span 1.0 eV). Nitrogen moves the valence edge, and this design may miss by another amount.", "percent_of_stacks_with_a_gap": 70.0, "channel_gap_ev": 0.915, "values": {"electron_barrier_ev": null, "hole_barrier_ev": null, "insulator_gap_ev": 5.876, "density_g_cm3": 2.942, "optical_permittivity": 2.98}, "standard_errors_of_sampling": {"electron_barrier_ev": 0.164, "hole_barrier_ev": 0.186, "insulator_gap_ev": 0.108, "density_g_cm3": 0.034, "optical_permittivity": 0.022}, "standard_deviation_between_stacks_ev": 0.514, "with_the_glass_edges_from": {"r2scan": {"electron_barrier_ev": null, "hole_barrier_ev": null}, "hse06": {"electron_barrier_ev": null, "hole_barrier_ev": null}, "dielectric_dependent_pbe0_at_rest": {"electron_barrier_ev": null, "hole_barrier_ev": null}}, "tests_of_the_structures": {"stacks": {"calculated": 10, "passed": 10}, "cells_of_the_glass": {"calculated": 6, "passed": 6}}, "definitions": "The barrier for holes is the channel's valence edge less the insulator's, and that for electrons is the insulator's conduction edge less the channel's. By our own rule, the glass's valence edge passes over one filled level for every 20 anions, which in oxides usually puts it 0.2 to 0.7 eV under the highest, and with nitrogen can put it further. Its conduction edge passes over up to as many empty levels that are spread over fewer than ten atoms.", "notes_on_the_results": {"why_null": "On silicon, melts by this potential put the conduction edges of Al₂O₃, AlN and ZrO₂ 0.9 to 1.7 eV below those from internal photoemission. Si₃Ge wasn't compared, but its faces are mostly silicon, so its barriers are left null too where the cations are mostly Al or mostly Zr."}, "run_times": ["r²SCAN and HSE06 on the channel's crystal in our DFT code (8 atoms): 120 s on 16 vCPUs (Intel Xeon).", "melt and quench of the insulator on the channel with PET-MAD, 10 runs (249 atoms): 791 to 1,644 s each on 16 vCPUs (AMD EPYC, Intel Xeon).", "r²SCAN relaxation of the stack in our DFT code, 10 runs (249 atoms): 102 to 344 s each on 16 vCPUs (AMD EPYC, Intel Xeon).", "melt, quench and vibrations of the glass with PET-MAD, on its energy's gradient, 6 runs (130 atoms): 3,386 to 4,934 s each on 4 vCPUs (Intel Xeon).", "r²SCAN relaxation of the glass in our DFT code, 6 runs (130 atoms): 61 to 313 s each on 16 vCPUs (AMD EPYC, Intel Xeon).", "levels of the glass in our DFT code, once with HSE06 and twice with dielectric-dependent PBE0, 6 runs (130 atoms): 132 to 241 s each on 16 vCPUs (AMD EPYC)."]}